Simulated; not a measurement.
{"formula": "Sc2OSe2", "space_group": "C2/m", "property": "band gap under pressure", "method": {"name": "r²SCAN, from cells of slightly less and more volume with the shape and atoms relaxed, at 0 K", "program": "dft", "known_error": "In our tests of r²SCAN on nine mostly stiff crystals without moments, the gap's dE/d ln V was on average 1.0 eV from the measured one and its dE/dP 7 meV per GPa, though a soft crystal's error per GPa can be many times that."}, "notes": ["The remaining notes are on the crystal's structure and ground state.", "The gap in r²SCAN is typically 20 to 30% too narrow, by our tests."], "values": {"gap_slope_with_pressure_meV_per_GPa": -43.9, "gap_slope_with_log_volume_eV": 2.85, "least_direct_gap_slope_with_log_volume_eV": 1.55, "hydrostatic_bulk_modulus_GPa": 64.9}, "structure": {"cell": {"a": 11.836, "b": 5.41, "c": 7.361, "beta": 120.63}, "sites": [["Sc", "4i", 0.0246, 0, 0.3163], ["Sc", "4i", 0.3079, 0, 0.8802], ["O", "4i", 0.1269, 0, 0.6318], ["Se", "4i", 0.1805, 0, 0.1093], ["Se", "4i", 0.4601, 0, 0.7164]], "relaxed_in": "r²SCAN", "starting_structure": "a calculated one from the Alexandria database"}, "ground_state": {"method": "r²SCAN", "program": "dft", "energy_above_hull_meV_per_atom": 44, "band_gap_eV": 1.41, "magnetic_order": "none"}, "notes_on_the_results": {"notes": ["With 2% less and more volume (steps of 0.02 in ln V), and the shape and atoms relaxed, the pressure changes by +1.37 and −1.23 GPa, which is a bulk modulus of 64.9 GPa. Each 1% of volume changes a by 0.34%, b by 0.18% and c by 0.50%, and the angles too.", "The r²SCAN gap changes by −56 meV when squeezed and by +57 meV when stretched, so dE/d ln V is 2.85 eV and dE/dP is −43.9 meV per GPa.", "The least direct gap changes by −34 meV when squeezed and by +28 meV when stretched, so its dE/d ln V is 1.55 eV and its dE/dP is −23.9 meV per GPa."]}, "run_times": {"this_property": ["r²SCAN relaxation in a fixed cell, 9 runs (10 atoms, 192 k-points): from 10 s (2 steps) to 27 s (6 steps) on 16 vCPUs (AMD EPYC), summing to 2.5 min.", "r²SCAN single point with band energies, 3 runs (10 atoms, bands at 46 k-points): from 12 s (45 k-points) to 13 s (60 k-points) on 4 vCPUs (AMD EPYC), summing to 37 s.", "Together these used 43 vCPU-minutes."]}}